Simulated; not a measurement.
{"material": "amorphous SiO₂/largely crystalline HfO₂ with an oxide layer of 50% Na and 50% Nb", "family": "dipole layers between amorphous silica and largely crystalline hafnia", "design": {"dopant": "Na", "codopant": "Nb", "share": 50}, "added_cations_1e14_per_cm2": {"Na": 3.63, "Nb": 3.63}, "method": "Learned potentials made this structure. NEP89 quenched the two films, and PET-MAD relaxed them, and then, with every mass set to 25 u, melted the middle of the stack at 5000 K, held it at 3200 K for 4.5 ps, cooled it to 1400 K in 9 ps and then to 100 K, and relaxed it. r²SCAN at 500 eV (PAW, Γ point, dipole correction) then relaxed it for up to 12 steps, towards 0.12 eV/Å. Atoms tagged 0 stayed where the potentials put them, and those tagged 2 moved as one body. The undoped stacks' and crystalline oxides' values were calculated beforehand in the DFT code, with the same PAW files. A threshold shift is the vacuum step of a blank, which is the same stack with a layer of HfO₂, less this stack's.", "check_against_measurements": "This method missed its check: for six elements, differences between mean shifts were 0.32 V off, where 0.25 was allowed and predicting no change gives 0.44. That supports a large change's direction, and not its size. The other quantities are unchecked. No measured shift was compared for Na. No measured shift was compared for Nb.", "limits": "There is no silicon channel, gate metal or fixed charge, and the layer was put at the interface by hand. The potentials have no explicit long-range electrostatics. PET-MAD's energies favour large dipoles more than r²SCAN's do, so it probably exaggerates differences between layers. The slab's free faces can set its gap. The melt's height is fixed by an assumed volume for each oxide, which the added thickness mostly repeats.", "note": "This is one small glass. Its step scatters from glass to glass by 0.6 to 1.2 V, depending on the layer, so only the mean of many is a prediction. A state's shares are as the DFT code divides it among the atoms, and another division would give other shares.", "zero_of_the_shifts": "The blank only adds HfO₂ to HfO₂, which should shift nothing, yet its vacuum step lies 0.26 ± 0.05 V from that of the stack with no layer, for an unknown cause. So the zero of these shifts is unsure by about that much, and those from the blank were mostly more negative than the measured ones.", "threshold_shift_of_all_cells_V": {"mean": -1.181, "standard_error": 0.086, "cells": 126, "mean_from_the_stack_with_no_layer": -0.92}, "r2SCAN": {"vacuum_step_hafnia_less_silica_eV": -0.211, "slab_gap_eV": 2.492, "highest_filled_state_shares": {"O": 0.95, "Si": 0.0, "Hf": 0.05, "Nb": 0.0, "Na": 0.0}, "lowest_empty_state_shares": {"O": 0.33, "Si": 0.03, "Hf": 0.0, "Nb": 0.63, "Na": 0.01}, "threshold_shift_V": -1.411, "largest_force_left_eV_per_angstrom": 0.11, "dopants": {"Na": {"effective_coordination_number": 3.89, "oxygen_bond_angstrom": 2.337, "share_of_its_oxygens_on_Si": 0.4, "share_of_its_oxygens_on_Hf": 0.53}, "Nb": {"effective_coordination_number": 4.31, "oxygen_bond_angstrom": 1.909, "share_of_its_oxygens_on_Si": 0.4, "share_of_its_oxygens_on_Hf": 0.45}}, "Si_O_Si_bridges": 43, "oxygens_on_one_Si": 10, "O_O_bonds": 0}, "structure_from_the_learned_potentials": {"cell_angstrom": [10.5, 10.5, 28.0], "elements": "O Si O Si O O O Si Si Si Si O O O O O O O Si O O O O O O O O Si Si O O O Si Si Si Si O O O O O Si O Si Si O O Si O O O Si Si Si O O Si O O O O O O O O O O Si Si O O Si O O O O Hf O Hf O Hf O O O O O O O Hf O O O O Hf O Hf Hf Hf Hf Hf O O O O O O O O Hf Hf O O O O O O O O Hf Hf O O Hf O Hf O O Hf O Hf O Hf O O Hf O Hf O Hf Hf O Hf O O O Nb O O Na O Nb O O O O O O Nb O Nb Na Na Na O", "tags": "11100011011101111000110011011101001011001111000111100000000100000100000112211211111112122112122122112222121111211122211212222222211211212212112211111111111111111111", "positions_angstrom": [[8.168, 4.192, 11.586], [1.981, 6.556, 13.777], [6.927, 2.654, 9.751], [8.991, 2.382, 6.144], [5.299, 9.043, 7.043], [9.316, 6.219, 5.058], [3.237, 5.995, 14.687], [7.603, 10.06, 11.144], [4.609, 7.704, 7.626], [1.836, 4.43, 11.438], [6.804, 3.361, 11.21], [1.785, 10.138, 10.095], [9.418, 9.768, 7.406], [2.498, 3.267, 12.365], [6.951, 5.613, 9.441], [3.758, 8.972, 11.464], [4.278, 5.429, 9.178], [3.86, 3.095, 7.932], [1.38, 1.75, 6.503], [6.755, 5.609, 5.051], [2.063, 5.827, 12.241], [4.585, 8.018, 9.183], [10.026, 8.776, 5.057], [5.055, 3.831, 5.792], [5.509, 4.299, 11.09], [8.315, 0.559, 10.025], [8.08, 2.36, 7.498], [5.039, 8.417, 10.666], [9.475, 4.989, 11.107], [9.623, 6.484, 11.715], [10.437, 7.407, 7.256], [6.071, 9.658, 10.772], [5.292, 5.45, 5.724], [2.692, 6.386, 6.075], [2.621, 0.776, 9.269], [8.342, 5.941, 8.684], [5.485, 6.938, 11.187], [9.539, 5.254, 9.509], [0.071, 2.704, 6.417], [8.96, 0.892, 5.44], [2.173, 4.299, 9.829], [3.098, 1.776, 12.183], [0.23, 4.076, 11.566], [9.735, 7.997, 11.146], [9.948, 10.167, 5.908], [8.339, 5.241, 7.243], [8.464, 3.611, 5.225], [7.562, 1.485, 8.836], [8.268, 8.593, 11.174], [0.207, 8.831, 12.117], [7.788, 0.088, 12.657], [4.161, 2.634, 6.41], [5.199, 0.071, 7.558], [8.218, 5.172, 5.624], [0.951, 0.298, 5.905], [2.693, 2.35, 5.738], [10.4, 7.28, 5.625], [2.547, 5.174, 7.168], [3.906, 0.121, 8.537], [10.361, 8.282, 9.672], [8.208, 7.57, 8.525], [5.4, 6.366, 7.091], [3.919, 6.022, 5.041], [6.625, 0.3, 8.266], [1.715, 1.569, 8.067], [3.264, 1.634, 10.555], [4.995, 1.237, 6.432], [9.597, 8.398, 8.256], [3.162, 4.442, 8.496], [3.12, 7.67, 6.969], [1.366, 6.71, 5.224], [5.525, 5.629, 10.196], [6.066, 0.082, 15.029], [1.783, 9.886, 22.955], [1.784, 6.388, 22.959], [5.309, 4.434, 13.585], [9.159, 4.659, 18.791], [1.781, 2.885, 22.955], [6.667, 9.886, 17.623], [7.584, 4.6, 17.253], [1.333, 9.825, 17.623], [2.785, 6.329, 18.929], [10.488, 2.981, 19.265], [5.305, 6.418, 19.227], [1.88, 0.677, 12.615], [4.188, 4.638, 20.945], [2.119, 4.529, 17.346], [9.437, 4.643, 20.944], [2.934, 8.136, 22.531], [2.809, 9.898, 19.003], [5.406, 9.887, 19.297], [9.441, 8.136, 20.946], [0.142, 6.476, 19.28], [2.93, 1.136, 22.528], [6.709, 1.138, 21.142], [6.516, 6.413, 17.561], [0.348, 9.886, 21.426], [5.598, 6.387, 21.43], [3.702, 4.488, 18.827], [9.162, 8.128, 18.814], [9.434, 1.142, 20.943], [1.463, 4.638, 21.141], [9.474, 9.89, 22.894], [9.472, 2.89, 22.895], [8.113, 9.884, 19.03], [9.476, 6.388, 22.901], [5.297, 2.827, 19.29], [2.778, 2.611, 18.688], [1.208, 6.401, 17.503], [6.559, 2.858, 17.603], [6.713, 4.639, 21.139], [10.495, 8.261, 17.24], [8.02, 2.895, 19.037], [5.013, 4.492, 17.335], [4.184, 1.137, 20.945], [7.035, 6.387, 22.958], [4.225, 9.888, 22.903], [2.342, 8.158, 13.434], [4.394, 1.34, 15.382], [8.18, 1.138, 22.527], [0.126, 9.877, 19.278], [4.225, 6.385, 22.899], [8.184, 8.137, 22.529], [1.468, 8.137, 21.139], [2.93, 4.635, 22.529], [7.032, 2.89, 22.956], [6.715, 8.136, 21.141], [5.594, 2.889, 21.429], [7.034, 9.886, 22.956], [3.98, 1.058, 18.924], [5.25, 8.257, 17.315], [5.596, 9.886, 21.43], [5.89, 6.182, 15.612], [7.754, 8.128, 17.164], [0.345, 2.888, 21.426], [7.775, 1.148, 17.284], [8.182, 4.638, 22.529], [1.459, 1.137, 21.139], [9.303, 1.27, 18.79], [0.347, 6.388, 21.43], [5.994, 2.676, 15.424], [3.909, 8.067, 18.788], [4.19, 8.143, 20.948], [4.222, 2.887, 22.898], [8.631, 2.067, 14.477], [4.69, 4.767, 15.132], [8.045, 6.412, 19.036], [0.645, 3.039, 15.392], [0.115, 2.245, 13.325], [2.507, 8.13, 17.169], [1.711, 2.676, 16.73], [0.677, 6.424, 14.671], [4.156, 1.384, 13.326], [2.681, 0.742, 16.499], [10.09, 5.26, 17.132], [0.343, 1.156, 17.365], [6.555, 2.324, 12.393], [7.098, 1.384, 13.952], [5.202, 1.048, 17.331], [1.995, 9.42, 11.954], [9.156, 4.148, 15.436], [4.279, 7.992, 15.258], [9.37, 7.521, 15.37], [3.375, 3.076, 15.619]]}, "structure_after_r2SCAN": {"cell_angstrom": [10.5, 10.5, 28.0], "elements": "O Si O Si O O O Si Si Si Si O O O O O O O Si O O O O O O O O Si Si O O O Si Si Si Si O O O O O Si O Si Si O O Si O O O Si Si Si O O Si O O O O O O O O O O Si Si O O Si O O O O Hf O Hf O Hf O O O O O O O Hf O O O O Hf O Hf Hf Hf Hf Hf O O O O O O O O Hf Hf O O O O O O O O Hf Hf O O Hf O Hf O O Hf O Hf O Hf O O Hf O Hf O Hf Hf O Hf O O O Nb O O Na O Nb O O O O O O Nb O Nb Na Na Na O", "tags": "11100011011101111000110011011101001011001111000111100000000100000100000112211211111112122112122122112222121111211122211212222222211211212212112211111111111111111111", "positions_angstrom": [[8.199, 4.229, 11.519], [2.302, 6.654, 13.615], [6.99, 2.661, 9.74], [8.991, 2.382, 6.144], [5.299, 9.043, 7.043], [9.316, 6.219, 5.058], [3.696, 6.073, 14.19], [7.713, 10.06, 11.142], [4.609, 7.704, 7.626], [1.866, 4.49, 11.382], [6.828, 3.39, 11.199], [1.759, 10.159, 10.032], [9.418, 9.768, 7.406], [2.605, 3.355, 12.271], [6.946, 5.628, 9.44], [3.818, 9.127, 11.323], [4.256, 5.462, 9.16], [3.86, 3.095, 7.932], [1.38, 1.75, 6.503], [6.755, 5.609, 5.051], [2.08, 5.928, 12.104], [4.654, 8.02, 9.173], [10.026, 8.776, 5.057], [5.055, 3.831, 5.792], [5.461, 4.22, 10.966], [8.376, 0.53, 9.967], [8.08, 2.36, 7.498], [5.103, 8.434, 10.652], [9.514, 5.011, 11.087], [9.691, 6.488, 11.74], [10.437, 7.407, 7.256], [6.177, 9.631, 10.806], [5.292, 5.45, 5.724], [2.692, 6.386, 6.075], [2.614, 0.784, 9.223], [8.342, 5.941, 8.684], [5.451, 6.928, 11.189], [9.571, 5.304, 9.494], [0.071, 2.704, 6.417], [8.96, 0.892, 5.44], [2.138, 4.319, 9.773], [3.152, 1.849, 12.044], [0.274, 4.102, 11.536], [9.817, 7.994, 11.147], [9.948, 10.167, 5.908], [8.339, 5.241, 7.243], [8.464, 3.611, 5.225], [7.579, 1.478, 8.836], [8.35, 8.577, 11.174], [0.306, 8.818, 12.109], [8.021, 0.119, 12.614], [4.161, 2.634, 6.41], [5.199, 0.071, 7.558], [8.218, 5.172, 5.624], [0.951, 0.298, 5.905], [2.693, 2.35, 5.738], [10.4, 7.28, 5.625], [2.547, 5.174, 7.168], [3.906, 0.121, 8.537], [10.399, 8.264, 9.652], [8.208, 7.57, 8.525], [5.4, 6.366, 7.091], [3.919, 6.022, 5.041], [6.625, 0.3, 8.266], [1.715, 1.569, 8.067], [3.236, 1.713, 10.428], [4.995, 1.237, 6.432], [9.597, 8.398, 8.256], [3.162, 4.442, 8.496], [3.12, 7.67, 6.969], [1.366, 6.71, 5.224], [5.51, 5.621, 10.182], [6.308, 0.192, 14.905], [1.985, 10.189, 22.479], [1.986, 6.691, 22.483], [6.097, 4.708, 13.244], [9.382, 4.943, 18.344], [1.983, 3.188, 22.479], [6.861, 10.159, 17.142], [7.809, 4.86, 16.828], [1.539, 10.105, 17.146], [2.991, 6.623, 18.418], [10.711, 3.274, 18.773], [5.492, 6.673, 18.766], [1.934, 0.776, 12.524], [4.39, 4.941, 20.469], [2.389, 4.824, 16.842], [9.639, 4.946, 20.468], [3.135, 8.44, 22.054], [2.99, 10.182, 18.55], [5.587, 10.173, 18.819], [9.643, 8.439, 20.47], [0.339, 6.784, 18.787], [3.132, 1.439, 22.052], [6.91, 1.442, 20.666], [6.763, 6.711, 17.155], [0.549, 10.189, 20.95], [5.8, 6.69, 20.954], [3.936, 4.804, 18.354], [9.39, 8.424, 18.34], [9.636, 1.445, 20.467], [1.665, 4.941, 20.665], [9.676, 10.193, 22.418], [9.674, 3.193, 22.419], [8.324, 10.187, 18.534], [9.678, 6.691, 22.425], [5.489, 3.155, 18.85], [2.995, 2.92, 18.219], [1.423, 6.675, 16.952], [6.79, 3.134, 17.236], [6.914, 4.942, 20.663], [10.702, 8.563, 16.743], [8.235, 3.154, 18.632], [5.275, 4.771, 16.858], [4.386, 1.44, 20.469], [7.237, 6.69, 22.482], [4.427, 10.192, 22.427], [2.552, 8.262, 13.279], [4.573, 1.54, 15.065], [8.381, 1.441, 22.051], [0.325, 10.179, 18.79], [4.427, 6.688, 22.422], [8.386, 8.44, 22.053], [1.67, 8.44, 20.663], [3.132, 4.938, 22.053], [7.233, 3.193, 22.48], [6.917, 8.439, 20.665], [5.796, 3.192, 20.953], [7.236, 10.189, 22.48], [4.145, 1.339, 18.494], [5.481, 8.501, 16.877], [5.798, 10.19, 20.954], [6.237, 6.468, 15.172], [7.984, 8.409, 16.699], [0.547, 3.191, 20.95], [8.008, 1.451, 16.791], [8.384, 4.941, 22.053], [1.661, 1.44, 20.662], [9.529, 1.545, 18.311], [0.549, 6.692, 20.953], [6.247, 2.879, 15.025], [4.101, 8.356, 18.319], [4.392, 8.446, 20.472], [4.423, 3.19, 22.422], [8.947, 2.24, 14.238], [5.217, 4.949, 14.703], [8.253, 6.711, 18.588], [0.938, 3.374, 14.9], [0.27, 2.267, 13.074], [2.742, 8.443, 16.682], [1.951, 2.993, 16.275], [1.151, 6.61, 14.714], [4.297, 1.399, 13.045], [2.9, 0.992, 16.086], [10.312, 5.48, 16.689], [0.571, 1.461, 16.872], [6.678, 2.269, 12.31], [7.397, 1.504, 13.887], [5.422, 1.387, 16.96], [2.062, 9.512, 11.872], [9.367, 4.364, 15.034], [4.661, 8.208, 14.794], [9.582, 7.793, 14.935], [3.671, 3.298, 15.189]]}, "run_times": ["melt and quench of 2 cells with the learned potential PET-MAD, 64 runs (164 atoms): 2,143 to 8,063 s each on 4 vCPUs (AMD EPYC, Intel Xeon).", "r²SCAN relaxation, 127 runs (164 atoms): 98 to 1,112 s each on 16 vCPUs (AMD EPYC, Intel Xeon).", "HSE06 single point, 3 runs (164 atoms): 463 to 929 s each on 16 vCPUs (AMD EPYC, Intel Xeon)."]}